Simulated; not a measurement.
{"formula": "Sr2GdMoO6", "space_group": "P2_1/c", "property": "electric field gradients and quadrupole couplings", "method": {"name": "r²SCAN+U (U = 2.7 eV on Mo)", "program": "dft", "known_error": "In our tests on 74 crystals, none a known magnet or with a U, 83 quadrupole couplings lay typically 10% from the measured ones, but small ones can be far off, and in four salts with nearly degenerate d orbitals Fe's Mössbauer splittings were mostly 1.6 to 3 times too large."}, "notes": ["The gradients are for atoms at rest. Vzz is the tensor's principal value of largest size. A coupling is the size of eQVzz/h, for the isotope's tabulated quadrupole moment Q (Stone, IAEA, INDC(NDS)-0833, 2021). A site's number counts its element's sites in the structure's order.", "Spin–orbit coupling is left out, which can move the gradients at and beside Gd. In our tests it moved some heavy elements' by next to nothing, and Bi's in Bi₂Se₃ by over half.", "The gradient at Gd is less sure than the known error says: in our tests on three metals, Gd's was 0.4 to 1.6 times the measured one.", "The gradients are those of the magnetic state, whose order, uneven filling of the orbitals or slight distortion can give a site a gradient or an asymmetry that the structure's symmetry forbids. Where it makes a site's atoms differ, the largest is given. An NQR line leaves out the hyperfine field of that order, which would split it.", "The remaining notes are on the crystal's structure and ground state.", "The gap in r²SCAN+U may be too narrow, but a U on Mo or W can also open a gap in a crystal that is really a metal.", "r²SCAN+U can choose the wrong magnetic order, or give one to a crystal that really has none."], "caution": "Some of these results are doubtful; see the notes after them.", "structure": {"cell": {"a": 5.849, "b": 5.948, "c": 10.002, "beta": 125.39}, "sites": [["Sr", "4e", 0.2657, 0.0386, 0.7504], ["Gd", "2a", 0, 0, 0], ["Mo", "2d", 0.5, 0, 0.5], ["O", "4e", 0.1866, 0.023, 0.2744], ["O", "4e", 0.2761, 0.7022, 0.0453], ["O", "4e", 0.3518, 0.2299, 0.0508]], "relaxed_in": "r²SCAN+U (U = 2.7 eV on Mo)", "starting_structure": "a calculated one from the Materials Project"}, "values": {"sites": {"Sr": {"Vzz_1e21_V_per_m2": -3.48, "asymmetry": 0.53, "isotope": "87Sr", "quadrupole_coupling_size_MHz": 25.7, "highest_NQR_line_MHz": 4.18}, "Gd": {"Vzz_1e21_V_per_m2": 7.69, "asymmetry": 0.51, "isotope": "155Gd", "quadrupole_coupling_size_MHz": 236, "highest_NQR_line_MHz": 123}, "Mo": {"Vzz_1e21_V_per_m2": 7.83, "asymmetry": 0.32, "isotope": "95Mo", "quadrupole_coupling_size_MHz": 4.16, "highest_NQR_line_MHz": 1.23}, "O1": {"Vzz_1e21_V_per_m2": -0.63, "asymmetry": 0.36, "Vzz_axis": "at 68° to its shortest bond (to Mo)", "isotope": "17O", "quadrupole_coupling_size_MHz": 0.391, "highest_NQR_line_MHz": 0.114}, "O2": {"Vzz_1e21_V_per_m2": -2.99, "asymmetry": 0.43, "Vzz_axis": "at 85° to its shortest bond (to Mo)", "isotope": "17O", "quadrupole_coupling_size_MHz": 1.85, "highest_NQR_line_MHz": 0.536}, "O3": {"Vzz_1e21_V_per_m2": 2.45, "asymmetry": 0.82, "Vzz_axis": "towards a neighbouring Mo", "isotope": "17O", "quadrupole_coupling_size_MHz": 1.52, "highest_NQR_line_MHz": 0.413}}}, "ground_state": {"method": "r²SCAN+U", "program": "dft", "energy_above_hull_meV_per_atom": 10, "magnetic_order": "antiferromagnetic"}, "notes_on_the_results": {"notes": ["By Löwdin's projections, O1's p orbital along the axis of Vzz holds 1.65 electrons, and the two across it 1.64 each on average; O2's p orbital along the axis of Vzz holds 1.71 electrons, and the two across it 1.63 each on average; O3's p orbital along the axis of Vzz holds 1.61 electrons, and the two across it 1.69 each on average. These counts move charge from anions to cations, so they compare only between sites with like neighbours, and to about 0.03 electron. In our tests an imbalance of under 0.2 electron followed the gradient poorly.", "Where the asymmetry is near 1, Vzz's sign and axis say little.", "The remaining notes are on the crystal's structure and ground state.", "The electrons with a U may settle in several states, and this is the lowest that a search found in this cell."]}, "run_times": {"this_property": ["r²SCAN+U single point with electric field gradients (40 atoms, 75 k-points, spin-polarised): 2.0 min on 16 vCPUs (AMD EPYC).", "r²SCAN+U single point (40 atoms, 75 k-points, spin-polarised): 1.9 min on 16 vCPUs (AMD EPYC).", "Together these used 63 vCPU-minutes."]}}